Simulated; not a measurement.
{"series": "Cr adatoms on metals' bcc (110) faces", "what_changes": "the substrate's metal", "about": "These values are gathered from the members' own records, and the series may have further members that aren't given here. A pair of members is compared in the methods that have both. The methods disagree on it if two put it in opposite orders, each by more than any stated margin, and it's otherwise too close to tell if one is within that margin. Signs are counted likewise. A percentage is null where the mean size is within the margin. Agreement between methods doesn't show that they're right.", "quantities": [{"quantity": "barrier for hopping, in the easiest direction, in eV", "methods_and_checks": ["Plane-wave PAW in the DFT code. Sites and paths were searched on a learned potential that was corrected to each member's first method, and were converged in every semilocal one, while any hybrid's values are single points. A barrier for hopping is the highest saddle on the lowest route that was found from the adatom's lowest site to a copy of it, less that site's energy. On flat faces, mostly of metals, r²SCAN+rVV10's barriers have a median error of 26% against 87 measurements, which misses our mark of 20%."], "members": [{"member": "V(110)", "note": "Its own record lists a doubt.", "PBEsol": 0.188, "r²SCAN+rVV10": 0.082, "RPBE": 0.15}, {"member": "Fe(110)", "note": "Its own record lists a doubt.", "RPBE": 0.182, "r²SCAN+rVV10": 0.181}, {"member": "Nb(110)", "r²SCAN+rVV10": 0.2, "PBEsol": 0.268, "RPBE": 0.219}, {"member": "Mo(110)", "note": "Its own record lists a doubt.", "r²SCAN+rVV10": 0.305, "PBEsol": 0.393, "RPBE": 0.323}, {"member": "Ta(110)", "r²SCAN+rVV10": 0.26, "PBEsol": 0.366, "RPBE": 0.289}, {"member": "W(110)", "note": "Its own record lists a doubt.", "r²SCAN+rVV10": 0.397, "PBEsol": 0.524, "RPBE": 0.43}], "agreement": {"margin": 0.02, "RPBE against r²SCAN+rVV10": {"on_each_member's_sign": {"agree": 6, "disagree": 0}, "on_each_pair's_order": {"agree": 14, "disagree": 0, "too_close_to_tell": 1}, "mean_difference": 0.028, "mean_absolute_difference_as_percent_of_the_mean_size": 11.8, "mean_absolute_difference_in_changes_between_members_as_percent_of_their_mean_size": 19.4}, "PBEsol against r²SCAN+rVV10": {"on_each_member's_sign": {"agree": 5, "disagree": 0}, "on_each_pair's_order": {"agree": 10, "disagree": 0}, "mean_difference": 0.099, "mean_absolute_difference_as_percent_of_the_mean_size": 39.8, "mean_absolute_difference_in_changes_between_members_as_percent_of_their_mean_size": 18.5}}}, {"quantity": "adsorption energy, in eV", "methods_and_checks": ["Plane-wave PAW in the DFT code. Sites and paths were searched on a learned potential that was corrected to each member's first method, and were converged in every semilocal one, while any hybrid's values are single points. An adsorption energy is from the clean slab and the free atom, and is negative where the atom binds. Against 26 measured adsorption energies of metal atoms, nearly all on metals, r²SCAN+rVV10's median error is 26% (0.53 eV; always guessing the measured median gives 15%), and it binds too strongly in 21. That misses our mark of 10%."], "members": [{"member": "V(110)", "note": "Its own record lists a doubt.", "PBEsol": -3.542, "r²SCAN+rVV10": -2.979, "RPBE": -2.843}, {"member": "Fe(110)", "note": "Its own record lists a doubt.", "RPBE": -3.169, "r²SCAN+rVV10": -3.456}, {"member": "Nb(110)", "r²SCAN+rVV10": -2.867, "PBEsol": -3.146, "RPBE": -2.516}, {"member": "Mo(110)", "note": "Its own record lists a doubt.", "r²SCAN+rVV10": -3.038, "PBEsol": -3.441, "RPBE": -2.689}, {"member": "Ta(110)", "r²SCAN+rVV10": -3.295, "PBEsol": -3.57, "RPBE": -2.896}, {"member": "W(110)", "note": "Its own record lists a doubt.", "r²SCAN+rVV10": -3.328, "PBEsol": -3.758, "RPBE": -2.99}], "agreement": {"margin": 0.02, "all methods": {"on_each_member's_sign": {"agree": 6, "disagree": 0}, "on_each_pair's_order": {"agree": 14, "disagree": 1}}, "RPBE against r²SCAN+rVV10": {"on_each_member's_sign": {"agree": 6, "disagree": 0}, "on_each_pair's_order": {"agree": 14, "disagree": 1}, "mean_difference": 0.31, "mean_absolute_difference_as_percent_of_the_mean_size": 9.8, "mean_absolute_difference_in_changes_between_members_as_percent_of_their_mean_size": 35.7}, "PBEsol against r²SCAN+rVV10": {"on_each_member's_sign": {"agree": 5, "disagree": 0}, "on_each_pair's_order": {"agree": 9, "disagree": 1}, "mean_difference": -0.39, "mean_absolute_difference_as_percent_of_the_mean_size": 12.6, "mean_absolute_difference_in_changes_between_members_as_percent_of_their_mean_size": 58.7}}}]}